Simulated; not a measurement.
{"formula": "KMgP3O9", "space_group": "R3", "property": "Bader charges", "method": {"name": "r²SCAN, with Bader's analysis of the density", "program": "our DFT code", "known_error": "In our tests on over 100 crystals, our DFT code's and VASP's mean charges of an element differed by 0.01 e in the median, and by about 0.3 e at most, in perchlorates, where our DFT code's match a calculation with all the electrons."}, "notes": ["A Bader charge is not an oxidation state: in a salt it's usually smaller, and in an alloy it also counts how the atoms share the space.", "Our own script averages the atoms' charges, and gives any maximum of the density on a bond between two like atoms of a non-metal or metalloid to those atoms.", "The remaining notes are on the crystal's structure and ground state.", "The gap in r²SCAN is typically 20 to 30% too narrow, by our tests."], "values": {"mean_charges_e": {"K": 0.91, "Mg": 1.79, "P": 3.87, "O": -1.59}, "mean_basin_volumes_Å3": {"K": 20.2, "Mg": 4.6, "P": 3.0, "O": 17.0}}, "structure": {"cell": {"a": 10.184, "c": 7.005}, "sites": [["K", "3a", 0, 0, 0], ["Mg", "3a", 0, 0, 0.4917], ["P", "9b", 0.1031, 0.7595, 0.3594], ["O", "9b", 0.0526, 0.6979, 0.5728], ["O", "9b", 0.0769, 0.888, 0.3204], ["O", "9b", 0.188, 0.0779, 0.6656]], "relaxed_in": "r²SCAN", "starting_structure": "a calculated one from the Open Quantum Materials Database"}, "ground_state": {"method": "r²SCAN", "program": "our DFT code", "energy_above_hull_meV_per_atom": 0, "magnetic_order": "none"}, "notes_on_the_results": {"notes": ["The basins leave out 11% of the cell, where the density is under 0.001 electrons per bohr³."]}, "run_times": {"this_property": ["Our DFT code, r²SCAN single point with Bader charges (14 atoms, 6×6×6 k-mesh): 48 s on 4 vCPUs (Intel Xeon)."]}}